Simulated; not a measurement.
{"material": "amorphous Si₂₉Ge₂₃S₂₄Se₂₄", "nominal_atomic_percent": {"Ge": 23.0, "S": 24.0, "Se": 24.0, "Si": 29.0}, "how_its_cells_were_made": "A learned potential (a NEP) cooled 6 melts of about 100 atoms (starting temperature 1200 K) at 0.7 K/ps, under 0.3 GPa, and another, PET-MAD, annealed them. VASP, in r²SCAN+rVV10 without spin, then relaxed each glass's atoms and volume at 0 K. The melts were cooled under a load, which was chosen to bring six trial glasses near their measured densities. So fast a quench leaves more disorder than a real glass has, and the composition may really crystallise or unmix.", "cell": "Number 2 of 6. One cell's values scatter about the glass's.", "atoms_in_the_cell": {"Ge": 23, "S": 24, "Se": 24, "Si": 29}, "structure": {"method": "A learned potential's quench, last relaxed in r²SCAN+rVV10 by our DFT code.", "cubic_cell_side_angstrom": 13.71, "positions_angstrom": {"Ge": [[1.78, 9.74, 8.35], [0.27, 4.66, 2.81], [12.58, 2.68, 2.58], [1.09, 11.4, 4.14], [7.9, 2.1, 1.21], [11.07, 3.68, 0.95], [5.68, 4.21, 7.9], [5.46, 7.47, 5.57], [13.7, 3.1, 10.6], [1.8, 4.56, 9.44], [10.82, 1.94, 4.19], [3.28, 4.93, 11.56], [9.9, 1.94, 13.4], [6.09, 2.26, 6.28], [8.86, 3.21, 3.24], [7.19, 7.84, 8.78], [5.57, 4.36, 10.4], [13.62, 10.26, 10.29], [11.52, 12.21, 4.04], [8.37, 10.06, 8.57], [6.76, 6.62, 10.87], [13.39, 7.02, 2.44], [12.95, 0.83, 11.1]], "S": [[1.12, 0.35, 8.08], [8.43, 12.23, 13.11], [11.86, 5.82, 9.15], [8.54, 6.49, 12.42], [2.03, 4.27, 1.46], [1.15, 13.28, 1.19], [0.25, 7.74, 7.57], [0.49, 10.8, 6.57], [3.62, 6.64, 2.62], [13.38, 4.23, 12.58], [11.76, 12.24, 13.48], [9.61, 4.01, 10.32], [2.07, 8.78, 4.8], [13.13, 4.53, 6.42], [5.74, 4.5, 3.25], [6.78, 10.48, 6.21], [12.82, 10.75, 3.04], [4.83, 12.94, 4.48], [3.79, 1.79, 8.88], [6.48, 0.36, 1.51], [2.79, 2.09, 4.19], [11.89, 7.18, 12.57], [6.9, 11.26, 9.96], [7.95, 11.18, 2.85]], "Se": [[12.28, 7.6, 4.48], [2.38, 9.71, 1.46], [9.59, 5.2, 2.09], [6.66, 3.72, 13.67], [10.23, 9.32, 0.79], [10.26, 0.01, 2.77], [1.51, 8.98, 11.72], [0.86, 12.67, 11.27], [9.19, 0.26, 10.09], [4.25, 12.04, 7.92], [2.84, 2.54, 12.24], [6.63, 8.19, 1.15], [10.18, 11.33, 5.84], [13.21, 13.65, 5.04], [11.44, 2.22, 7.81], [4.9, 7.6, 8.03], [7.43, 0.3, 6.8], [5.69, 0.54, 11.55], [4.94, 11.35, 13.49], [11.76, 12.22, 8.44], [8.7, 6.44, 7.49], [9.88, 9.74, 10.99], [8.77, 8.18, 4.25], [4.99, 8.0, 11.85]], "Si": [[3.2, 0.31, 7.48], [11.32, 0.55, 9.36], [6.69, 2.64, 11.68], [0.6, 7.36, 5.46], [13.66, 1.35, 0.9], [4.33, 5.62, 4.47], [6.24, 9.51, 12.97], [9.93, 8.02, 12.51], [4.14, 1.04, 5.44], [8.95, 2.22, 11.25], [13.53, 12.71, 7.11], [5.87, 12.45, 6.29], [8.29, 9.16, 2.28], [1.96, 7.92, 2.81], [6.47, 13.07, 13.35], [3.34, 3.66, 7.78], [7.14, 3.91, 4.77], [0.16, 12.04, 13.42], [12.48, 8.33, 0.6], [0.99, 5.08, 5.08], [6.88, 5.65, 6.36], [1.17, 3.09, 13.64], [2.95, 3.91, 5.41], [0.04, 5.64, 8.18], [7.88, 10.67, 11.72], [0.63, 9.74, 13.65], [11.59, 3.73, 9.57], [8.43, 10.4, 4.77], [11.89, 0.65, 13.25]]}}, "density": {"method": "The volume that VASP's r²SCAN+rVV10 gave after the learned potential's quench.", "known_error": "It was about 4% under the measured density in 32 chalcogenide glasses and films.", "g_per_cm3": 3.32}, "thermal_conductivity": {"method": "Calculated by the harmonic theory of Allen and Feldman, in r²SCAN+rVV10 without spin, by our plane-wave PAW DFT code. That relaxed the cell's atoms again at its volume, to 0.003 eV/Å, and found its force constants by perturbation theory, at 300 eV and Γ. They were interpolated to 4×4×4 wavevectors, with the long-ranged forces of the Born charges. A mode's diffusivity sums its couplings to the others by the heat flux, and we gave that sum's delta function a Gaussian's standard deviation of 0.62 meV, which is four spacings of the lower half of the modes. The modes have Bose–Einstein statistics, and the structure is frozen at every temperature. Anharmonicity, the long free paths of sound waves, any electrons' heat and a film's interfaces are left out.", "known_error": "It usually reads low, and it failed its check on changes. For about 35 chalcogenide glasses and films at room temperature, it gave a median of about 0.75 of the measured value, and 0.6 to 1.15 for eight in ten. Most bulk selenides read about 0.7, as did Ge₂Sb₂Te₅, the best-measured film, while one laboratory's films and two Te-rich glasses mostly read high. It followed the changes among bulk Ge–Ga–Se glasses, but among like tellurides it did worse than assuming none. Other temperatures are unchecked, and many such glasses soften or crystallise below 600 K.", "at_300_k_w_per_m_k": 0.214, "along_x_y_and_z_at_300_k_w_per_m_k": [0.176, 0.23, 0.237], "by_temperature_w_per_m_k": {"100 K": 0.176, "150 K": 0.196, "200 K": 0.206, "250 K": 0.211, "300 K": 0.214, "400 K": 0.218, "500 K": 0.22, "600 K": 0.221}}, "dielectric_response": {"method": "Perturbation theory in r²SCAN+rVV10 by our DFT code, on one shifted k-point, with the ions' part from the harmonic modes at Γ. One soft mode can dominate that part in a cell.", "known_error": "These weren't checked against measurements, and defect levels in a quenched cell's gap can inflate them. In 99 chalcogenide cells the electronic constant was a median 6% above that of a method in VASP, and the static one 9%. In this cell, the program warned that the k-points may be too few for this response.", "electronic_dielectric_constant": 7.81, "static_dielectric_constant": 11.4, "mean_born_charges_e": {"Ge": 1.01, "S": -1.71, "Se": -1.39, "Si": 1.77}}, "run_times": ["r²SCAN+rVV10 relaxation, perturbation theory with a field and Allen–Feldman sums in our DFT code (100 atoms): 621 s on 16 vCPUs (AMD EPYC)."]}